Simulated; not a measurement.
{"formula": "CuPdP2O7", "space_group": "C2", "property": "a calculation that gave no result", "of": {"calculation": "magnetocrystalline anisotropy", "settings": {"functional": "r2SCAN", "self-consistent": false}}, "method": {"name": "magnetocrystalline anisotropy, for the crystal as relaxed in r²SCAN+U (U = 3 eV on Cu)", "program": "dft"}, "notes": ["The remaining notes are on the crystal's structure and ground state.", "In our tests on ten oxides and oxychlorides of divalent Cu, the gap in r²SCAN with a U missed measured ones by 0.4 eV on average, and was from 1.0 too narrow to 0.4 too wide.", "r²SCAN+U can choose the wrong magnetic order, or give one to a crystal that really has none.", "Where Cu is beyond divalent, the gap and the moments can be false: r²SCAN with a U gave both to LaCuO₃, whose films are paramagnetic metals (Wang et al., arXiv:2504.07369, 2025)."], "caution": "The crystal's structure or ground state is in some doubt; see the notes after the results.", "structure": {"cell": {"a": 7.323, "b": 8.294, "c": 4.667, "beta": 111.88}, "sites": [["Cu", "2a", 0, 0, 0], ["Pd", "2a", 0, 0.3756, 0], ["P", "4c", 0.1834, 0.6813, 0.4181], ["O", "2b", 0, 0.6311, 0.5], ["O", "4c", 0.1396, 0.1819, 0.2677], ["O", "4c", 0.162, 0.8459, 0.2792], ["O", "4c", 0.2035, 0.546, 0.2124]], "relaxed_in": "r²SCAN+U (U = 3 eV on Cu)", "starting_structure": "a calculated one from the Open Quantum Materials Database"}, "ground_state": {"method": "r²SCAN+U", "program": "dft", "energy_above_hull_meV_per_atom": 36, "magnetic_order": "antiferromagnetic"}, "notes_on_the_results": {"notes": ["The anisotropy is not settled, since second variation couldn't be solved, and self-consistent runs alone aren't made for an order of so low a symmetry. The finest k-mesh has 45 points, with a smearing of 0.05 eV.", "The remaining notes are on the crystal's structure and ground state.", "The crystal's relaxation moved far from the starting structure.", "The crystal lies 36 meV per atom above another structure of this formula, one built by analogy with a form of HgPdP₂O₇, in space group C2/c."]}, "run_times": {"this_calculation": ["r²SCAN single point with force-theorem magnetic anisotropy, stopped by an error (22 atoms, 45 k-points, spin-polarised): 41 s on 16 vCPUs (AMD EPYC).", "r²SCAN single point (22 atoms, 45 k-points, spin-polarised): 47 s on 4 vCPUs (AMD EPYC).", "pymatgen, Ewald sums of magnetic dipoles: 1 s on 4 vCPUs (AMD EPYC).", "Together these used 14 vCPU-minutes."]}}